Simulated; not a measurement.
{"formula": "Ba4Mg3Zn", "space_group": "Pmm2", "property": "orbital make-up of the electronic states", "method": {"name": "r²SCAN, with Löwdin's projections of the states", "program": "our DFT code", "known_error": "In our tests on 61 crystals, our DFT code and VASP agreed within 0.05 eV on a centre and 1 point on a share nine times in ten, but another choice of orbitals often changes a share by 10 to 60% of itself, and typically moves a centre by 0.1 eV, or by 0.3 for an early metal's d and 0.7 for a metal's p."}, "notes": ["Our DFT code projects the states on free atoms' orbitals, made orthogonal by Löwdin's method, and our own script averages over energy, so counts and shares are approximate.", "A shell's centre is the mean energy of the middle 80% of its filled states, over all its element's atoms, and its marks are the means around their 10% and 90% points. Its count includes its share of the bonds, so a formally empty shell has one too.", "In our tests against measurement (in arXiv:1505.05245 and arXiv:2007.11150), r²SCAN put the d states of Zn and Cd 1.6 to 3.2 eV too high.", "Energies are from the Fermi level, and states are counted down to −17 eV. A shell may have gaps between its marks, so its centre is a mean and needn't be a level. Weight in a distant band can pull a mark far out, and the centre too.", "Densities of states are of both spins, and are converged to about 5%, except beside narrow peaks and in dips. Those at the Fermi level are averaged over about 0.1 eV, so beside a steep edge they take in its tail.", "The rest of the states lies in shells that aren't named, such as most elements' outer s, or in no orbital, as between the atoms. Most metals' empty p shells aren't projected on, so their neighbours' counts and shares take in part of that weight.", "The empty d shell of Ba is projected on for the shares, and not for the counts.", "The d shell of Ba is wide enough to take in part of the neighbours' states, so its weight at the Fermi level can be too high.", "These states are calculated without spin–orbit coupling, which would split Ba 5p.", "The remaining notes are on the crystal's structure and ground state.", "r²SCAN can give a metal moments that are too large, or that the real one lacks, and can choose the wrong order."], "caution": "The crystal's structure or ground state is in some doubt; see the notes after the results.", "values": {"filled_shells": {"Ba 5p": {"electrons_per_atom": 6.0, "centre_eV": -14.51, "lower_mark_eV": -14.6, "upper_mark_eV": -14.4}, "Zn 3d": {"electrons_per_atom": 10.0, "centre_eV": -7.21, "lower_mark_eV": -7.3, "upper_mark_eV": -7.2}}, "states_at_the_fermi_level_per_eV_per_atom": 0.87, "mean_states_per_eV_per_atom_in_ranges_from_the_fermi_level": {"−1.5 to 0 eV": 0.66, "−0.3 to 0 eV": 0.89, "0 to 0.3 eV": 0.99, "0 to 1.5 eV": 1.22}, "shares_at_the_fermi_level_percent": {"Ba 5d": 64, "the rest": 36}, "states_at_the_fermi_level_per_eV_per_atom_of_its_element": {"Ba 5d": 1.11, "Zn 3d": 0.003}}, "structure": {"cell": {"a": 4.96, "b": 5.339, "c": 13.018}, "sites": [["Ba", "1a", 0, 0, 0], ["Ba", "1b", 0, 0.5, 0.273], ["Ba", "1c", 0.5, 0, 0.4957], ["Ba", "1d", 0.5, 0.5, 0.8041], ["Mg", "1a", 0, 0, 0.7077], ["Mg", "1b", 0, 0.5, 0.5867], ["Mg", "1c", 0.5, 0, 0.1948], ["Zn", "1d", 0.5, 0.5, 0.0885]], "relaxed_in": "r²SCAN", "starting_structure": "a calculated one from the Alexandria database"}, "ground_state": {"method": "r²SCAN", "program": "our DFT code", "energy_above_hull_meV_per_atom": 79, "magnetic_order": "ferromagnetic", "kind_of_order_is_decided_in_this_method": false}, "notes_on_the_results": {"notes": ["Within 1.5 eV of the Fermi level the density of states, per eV and atom and averaged over about 0.1 eV, is highest (1.70) at +0.85 eV. It stays above half of that from −0.42 to +1.38 eV. Within 1.5 eV of the Fermi level it is lowest (0.15) at the lower end of that range.", "The remaining notes are on the crystal's structure and ground state.", "Another structure of this formula, one from Alexandria in space group P4/mmm, lies 41 meV per atom below the crystal.", "The magnetic order is undecided, since a rougher run with opposed spins, which are slight within the atomic spheres, ended near or below parallel spins and wasn't followed up."]}, "run_times": {"this_property": ["Our DFT code, r²SCAN single point with density of states, 4 runs (8 atoms, 780-point k-mesh for the density of states, spin-polarised): from 4.2 min (147 k-points) to 20 min (440 k-points) on 16 vCPUs (Intel Xeon), summing to 50 min.", "Of these, the runs added for the analysis of the shells (methods run: r²SCAN) used 6.7 vCPU-hours.", "Of these, the runs added for the analysis of the Fermi level (methods run: r²SCAN) used 6.6 vCPU-hours.", "A calculation may also rest on runs that weren't added for it."]}}